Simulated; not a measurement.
{"series": "Scattering at the faces of Rh (fcc), with about 8 N atoms on each nm², laid at random and annealed", "what_changes": "the face", "about": "These values are gathered from the members' own records, and the series may have further members that aren't given here. A pair of members is compared in the methods that have both. The methods disagree on it if two put it in opposite orders, each by more than any stated margin, and it's otherwise too close to tell if one is within that margin. Signs are counted likewise. A percentage is null where the mean size is within the margin. Agreement between methods doesn't show that they're right.", "quantities": [{"quantity": "drift_lost", "methods_and_checks": ["Plane-wave PAW DFT in the DFT code gave the probabilities with which the face reflects each Bloch state at the Fermi level of a half-infinite crystal into each other one. Boltzmann's equation then gave what that costs a current along the face, with the crystal's own band velocities and one mean free path for all states. Nothing is fitted. Structures were relaxed in r²SCAN (with rVV10 under a sheet), in cells about 1 nm wide, but for steps and ordered layers. A learned potential first relaxed any defects and roughness, and annealed or melted any cover that was laid at random, which may have ordered. All methods share those structures. Faces and their endings were chosen by their geometry, and not by their energies. drift_lost is 0 for a face that keeps every electron's velocity along it, and 1 for a diffuse one, and it passes 1 where electrons are turned back. One minus it is the specularity that gives a thick film the same resistivity under Fuchs' boundary condition on this crystal's own Fermi surface. That isn't the one that the free-electron formula would fit, nor the share that keeps its wavevector. The added resistivity times the thickness is for one such face on a film that is much thicker than the mean free path, and doesn't depend on that path. Both are means over the current's directions in the face, unless one is named. A point defect's cross-section is the rise in drift_lost over the flat bare face's, times the area for each defect. The atoms are frozen. Left out are roughness on scales beyond the cell, any conduction by surface states or by a covering layer itself, collisions while an electron lingers at the face, and a thin film's own quantised bands. This method missed its lab check. The main method differed from 14 measured rises in resistivity of thin single-crystal films, of 6 elemental metals, by a factor of 1.8 on average (all too low), with a guessed roughness or cover and the other face diffuse. In the one magnet it was over fourfold too low. It differed from 12 measured effects of covering or roughening a face by a factor of 2.0 on average, and on differences between one metal's covers did hardly better than predicting none. Nearly all of those measurements are from one laboratory. No compound has a firm check. Earlier calculations of scattering at faces missed too. For adsorbates in eight small cells, a cutoff of 570 eV, a thicker slab and a denser self-consistent mesh each moved drift_lost by at most 1.5%, four times the summed k-points by at most 3% (but one bare face's by 7%), and a deeper and finer relaxation by at most 6%. Cells 1.5 times as wide moved it by at most 3% for four rough faces and by +13% for an oxidised one, and raised four lone adsorbates' cross-sections by 0 to 23%. A smearing of 0.2 eV can itself change a face's reflections. Quantum wave packets, in tight-binding models fitted to DFT, were run on wide unrelaxed films 4 to 10 nm thick, with a lifetime of 15 fs. Their rise over the bulk's resistivity was the following multiple of this model's for the same finite film: 1.07 to 1.4 for rough Cu(111) and Cu(100), 1.4 to 1.6 for rough Rh(111), 1.6 to 2.4 for rough Mo(100), 0.8 to 0.9 for flat Cu(111), 1.2 to 1.3 for flat Rh(111), and 1.6 to 1.9 for flat Mo(100). On flat Cu(100) they gave a rise of 2 to 4%, where this model gives under 0.5%."], "members": [{"member": "Rh(111)", "r²SCAN": 0.799, "PBEsol": 0.808, "LAK": 0.806}, {"member": "Rh(100)", "note": "Its two samples' drift_lost differs by 0.12.", "r²SCAN": 0.76, "PBEsol": 0.753, "LAK": 0.768}], "agreement": {"margin": 0.02, "all methods": {"on_each_member's_sign": {"agree": 2, "disagree": 0}, "on_each_pair's_order": {"agree": 1, "disagree": 0}}, "PBEsol against r²SCAN": {"on_each_member's_sign": {"agree": 2, "disagree": 0}, "on_each_pair's_order": {"agree": 1, "disagree": 0}, "mean_difference": 0.001, "mean_absolute_difference_as_percent_of_the_mean_size": 1.0, "mean_absolute_difference_in_changes_between_members_as_percent_of_their_mean_size": 41.0}, "LAK against r²SCAN": {"on_each_member's_sign": {"agree": 2, "disagree": 0}, "on_each_pair's_order": {"agree": 1, "disagree": 0}, "mean_difference": 0.0075, "mean_absolute_difference_as_percent_of_the_mean_size": 1.0, "mean_absolute_difference_in_changes_between_members_as_percent_of_their_mean_size": 2.6}}}, {"quantity": "one face's added resistivity times the film's thickness, in µΩ cm nm", "methods_and_checks": ["Plane-wave PAW DFT in the DFT code gave the probabilities with which the face reflects each Bloch state at the Fermi level of a half-infinite crystal into each other one. Boltzmann's equation then gave what that costs a current along the face, with the crystal's own band velocities and one mean free path for all states. Nothing is fitted. Structures were relaxed in r²SCAN (with rVV10 under a sheet), in cells about 1 nm wide, but for steps and ordered layers. A learned potential first relaxed any defects and roughness, and annealed or melted any cover that was laid at random, which may have ordered. All methods share those structures. Faces and their endings were chosen by their geometry, and not by their energies. drift_lost is 0 for a face that keeps every electron's velocity along it, and 1 for a diffuse one, and it passes 1 where electrons are turned back. One minus it is the specularity that gives a thick film the same resistivity under Fuchs' boundary condition on this crystal's own Fermi surface. That isn't the one that the free-electron formula would fit, nor the share that keeps its wavevector. The added resistivity times the thickness is for one such face on a film that is much thicker than the mean free path, and doesn't depend on that path. Both are means over the current's directions in the face, unless one is named. A point defect's cross-section is the rise in drift_lost over the flat bare face's, times the area for each defect. The atoms are frozen. Left out are roughness on scales beyond the cell, any conduction by surface states or by a covering layer itself, collisions while an electron lingers at the face, and a thin film's own quantised bands. This method missed its lab check. The main method differed from 14 measured rises in resistivity of thin single-crystal films, of 6 elemental metals, by a factor of 1.8 on average (all too low), with a guessed roughness or cover and the other face diffuse. In the one magnet it was over fourfold too low. It differed from 12 measured effects of covering or roughening a face by a factor of 2.0 on average, and on differences between one metal's covers did hardly better than predicting none. Nearly all of those measurements are from one laboratory. No compound has a firm check. Earlier calculations of scattering at faces missed too. For adsorbates in eight small cells, a cutoff of 570 eV, a thicker slab and a denser self-consistent mesh each moved drift_lost by at most 1.5%, four times the summed k-points by at most 3% (but one bare face's by 7%), and a deeper and finer relaxation by at most 6%. Cells 1.5 times as wide moved it by at most 3% for four rough faces and by +13% for an oxidised one, and raised four lone adsorbates' cross-sections by 0 to 23%. A smearing of 0.2 eV can itself change a face's reflections. Quantum wave packets, in tight-binding models fitted to DFT, were run on wide unrelaxed films 4 to 10 nm thick, with a lifetime of 15 fs. Their rise over the bulk's resistivity was the following multiple of this model's for the same finite film: 1.07 to 1.4 for rough Cu(111) and Cu(100), 1.4 to 1.6 for rough Rh(111), 1.6 to 2.4 for rough Mo(100), 0.8 to 0.9 for flat Cu(111), 1.2 to 1.3 for flat Rh(111), and 1.6 to 1.9 for flat Mo(100). On flat Cu(100) they gave a rise of 2 to 4%, where this model gives under 0.5%."], "members": [{"member": "Rh(111)", "r²SCAN": 4.15, "PBEsol": 4.22, "LAK": 4.17}, {"member": "Rh(100)", "note": "Its two samples' drift_lost differs by 0.12.", "r²SCAN": 5.06, "PBEsol": 5.05, "LAK": 5.07}], "agreement": {"margin": 0.3, "all methods": {"on_each_member's_sign": {"agree": 2, "disagree": 0}, "on_each_pair's_order": {"agree": 1, "disagree": 0}}, "PBEsol against r²SCAN": {"on_each_member's_sign": {"agree": 2, "disagree": 0}, "on_each_pair's_order": {"agree": 1, "disagree": 0}, "mean_difference": 0.03, "mean_absolute_difference_as_percent_of_the_mean_size": 0.9, "mean_absolute_difference_in_changes_between_members_as_percent_of_their_mean_size": 8.8}, "LAK against r²SCAN": {"on_each_member's_sign": {"agree": 2, "disagree": 0}, "on_each_pair's_order": {"agree": 1, "disagree": 0}, "mean_difference": 0.015, "mean_absolute_difference_as_percent_of_the_mean_size": 0.3, "mean_absolute_difference_in_changes_between_members_as_percent_of_their_mean_size": 1.1}}}]}